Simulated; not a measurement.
{"formula": "NH4NaMnP2O7·3H2O", "space_group": "Cc", "property": "magnetic ordering temperature, exchange couplings and magnons", "method": {"name": "r²SCAN+U (U = 1.7 eV on Mn) fit to collinear orders' energies, with a classical Monte Carlo", "program": "The DFT code and UppASD 6.0.2", "known_error": "On oxides and fluorides with a U it was mostly too low, and came within a quarter of the measured ordering temperature for 7 of 9 in our first test but only 1 of 11 in a second, where it gave 0.1 to 2 times the measured one, and it was far too high for a ferromagnetic iodide."}, "notes": ["These values belong to the calculated collinear order, which may well not be the real one, and another order would have others.", "The couplings are from the energies of collinear orders, with the relaxed crystal held. 13 runs were made, in cells of up to 100 atoms. The k-meshes have 12 to 24 points.", "The model leaves out anisotropy, which can hold a collinear order against a small gain.", "The Curie–Weiss temperature is much rougher than an ordering temperature, and can have the wrong sign where couplings compete.", "A coupling's neighbours are the number of such pairs that an atom of its first site has, on average.", "With the same couplings, quantum spins S would have mean-field and Curie–Weiss temperatures (S + 1)/S times as large as these classical ones.", "With a U the couplings and magnons may still be too strong. Classical spins order too low, which can hide that in the temperature.", "The remaining notes are on the crystal's structure and ground state.", "In our tests on oxides of divalent Mn or Ni, the gap in r²SCAN with a U was mostly too narrow, by up to 1.8 eV.", "r²SCAN+U can choose the wrong magnetic order, or give one to a crystal that really has none."], "caution": "Some of these results are doubtful; see the notes after them.", "structure": {"cell": {"a": 10.067, "b": 16.268, "c": 5.575, "beta": 103.93}, "sites": [["Na", "4a", 0.0053, 0.0606, 0.0015], ["Mn", "4a", 0.0378, 0.2569, 0.7725], ["P", "4a", 0.3312, 0.3727, 0.9028], ["P", "4a", 0.3508, 0.2123, 0.6939], ["O", "4a", 0.1506, 0.1811, 0.0989], ["O", "4a", 0.1553, 0.0375, 0.7353], ["O", "4a", 0.1764, 0.3605, 0.8579], ["O", "4a", 0.1958, 0.2023, 0.5991], ["O", "4a", 0.3646, 0.4559, 0.8134], ["O", "4a", 0.3819, 0.3096, 0.7132], ["O", "4a", 0.405, 0.038, 0.2492], ["O", "4a", 0.403, 0.177, 0.9538], ["O", "4a", 0.4085, 0.3488, 0.1619], ["O", "4a", 0.4285, 0.1806, 0.5111], ["N", "4a", 0.1418, 0.4356, 0.3189], ["H", "4a", 0.0552, 0.4724, 0.2898], ["H", "4a", 0.1476, 0.4018, 0.4763], ["H", "4a", 0.1355, 0.3971, 0.1696], ["H", "4a", 0.1581, 0.0915, 0.6617], ["H", "4a", 0.1591, 0.1949, 0.2738], ["H", "4a", 0.2441, 0.1757, 0.08], ["H", "4a", 0.2279, 0.4728, 0.3381], ["H", "4a", 0.2429, 0.0119, 0.7349], ["H", "4a", 0.3958, 0.0691, 0.0966], ["H", "4a", 0.4133, 0.0831, 0.3698]], "relaxed_in": "r²SCAN+U (U = 1.7 eV on Mn)", "starting_structure": "a measured one from the Crystallography Open Database"}, "values": {"neel_temperature_K": null, "mean_field_temperature_K": null, "curie_weiss_temperature_K": -8.3, "model_keeps_the_order": false, "magnon_bandwidth_meV": null, "mean_spins_with_what_they_induce_μB": {"Mn": 5.0}, "chief_couplings": [{"pair": "Mn–Mn", "distance_Å": 5.14, "neighbours": 2, "spins": "opposed", "J_meV": -0.49}, {"pair": "Mn–Mn", "distance_Å": 5.57, "neighbours": 2, "spins": "parallel", "J_meV": -0.28}, {"pair": "Mn–Mn", "distance_Å": 6.32, "neighbours": 2, "spins": "opposed", "J_meV": -0.3}, {"pair": "Mn–Mn", "distance_Å": 8.81, "neighbours": 2, "spins": "opposed", "J_meV": 0.0}]}, "ground_state": {"method": "r²SCAN+U", "program": "dft", "energy_above_hull_meV_per_atom": 0, "magnetic_order": "antiferromagnetic"}, "notes_on_the_results": {"notes": ["They are fitted to E = −Σ J e·e over pairs of unit vectors, so a positive J favours parallel spins. There are 5 couplings, out to 8.8 Å, which take in those of longer bonds. Of the couplings, 1 is too small to tell from none, and taken as none. The fit has no separate term for one bond within that reach. The fit misses the energies by 0.00 meV per spin, where those energies span 1.6 meV per spin.", "All of one atom's couplings add up to: Mn +1.03 meV. In such a sum each counts as positive where it favours this order. In the model, parallel spins lie 1.6 meV per spin above this order, with the structure held.", "Cooled in UppASD, the model ends in a spiral or canted state, 0.06 meV per spin below this order. That gain is 10.7% of the cooled state's energy. In that state the Mn–Mn pairs at 5.57 Å that are parallel in this order have a mean cosine of −0.17, and the Mn–Mn pairs at 6.32 Å that are opposed in this order have a mean cosine of −0.40.", "In a classical Monte Carlo (UppASD) the cooled state orders at 1.2 K, against 4.3 K in mean field. Since that state isn't the collinear order that was calculated, neither of its temperatures is given as a value. In one direction its order has next to no stiffness, since its layers or chains are hardly coupled or since couplings cancel, and a lone layer or chain of such spins never quite orders. So the Monte Carlo's figure is only an estimate: the temperature at which the order spreads across the finite sample that was simulated, or across one of its layers. Whether and where the real crystal orders would depend on its anisotropy and on quantum fluctuations, which are left out."]}, "run_times": {"this_property": ["r²SCAN+U single point, 13 runs (spin-polarised): from 20 s (50 atoms, 24 k-points) to 50 s (100 atoms, 18 k-points) on 16 vCPUs (AMD EPYC), summing to 7.3 min.", "UppASD, classical Heisenberg Monte Carlo temperature scan with the model's ground state (2 spins and 8 couplings per cell, supercells of some thousands of spins): 67 s on 16 vCPUs (Intel Xeon).", "Together these used 2.2 vCPU-hours."]}}